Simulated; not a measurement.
{"formula": "PbO2", "space_group": "P4_2/mnm", "property": "a calculation that gave no result", "of": {"calculation": "a search for hops in a learned potential", "settings": {"ion": "O", "by": "interstitial"}}, "method": {"name": "a search for hops in a learned potential, for the crystal as relaxed in r²SCAN", "program": "UPET 0.3.1, and the DFT code"}, "caution": "Some of these results are doubtful; see the notes after them.", "structure": {"cell": {"a": 4.985, "c": 3.405}, "sites": [["Pb", "2a", 0, 0, 0], ["O", "4f", 0.3073, 0.3073, 0]], "relaxed_in": "r²SCAN", "starting_structure": "a measured one from the Crystallography Open Database"}, "ground_state": {"method": "r²SCAN", "program": "dft", "energy_above_hull_meV_per_atom": 0, "magnetic_order": "none"}, "notes_on_the_results": {"notes": ["No barrier is given for interstitial O, since the search in the learned potential failed to reach the saddle of a hop that may decide the barrier, and a second search, in PET-OMat, gave no sound path either. So DFT had no sound path to calculate. The search ran in the learned potential PET-MAD, in a supercell of 48 atoms that repeats every 9.8 Å, with the crystal's lattice held. The interstitial and its saddles were then relaxed again in a cell of 288 atoms (16.9 Å), whose energies are given. The interstitial is at (0.22, 0.40, 0.14), with 2 Pb at 2.15 to 2.49 Å and 1 O at 1.43 Å. Energies are counted from the interstitial's lowest form. The lowest hops are one in which 2 atoms move together, by 0.81 and 0.81 Å, with its saddle at 0.01 eV; another in which 2 atoms move together, by 0.81 and 0.81 Å, at 0.25 eV; another in which 2 atoms move together, by 0.81 and 0.81 Å, at 0.32 eV (0.55 in the smaller cell); one in which 2 atoms move together, by 2.36 and 0.81 Å, at 1.14 eV in the smaller cell; another in which 2 atoms move together, by 2.36 and 0.81 Å, at 1.14 eV in the smaller cell. A saddle that is given only for the smaller cell couldn't be followed into the larger. Of 25 candidate hops, 12 were followed to a saddle, and 6 of those proved to be several hops in a row. As the potential relaxes them, without DFT, the hops that it followed to a saddle cross the crystal in all three directions at 1.14 eV, which is at best an upper limit. That figure doesn't count as a value. Halfway along, and roughly relaxed by the potential in the smaller cell, one hop whose saddle wasn't reached lies at 0.20 eV. The search broke down there, so that is no result. Its band had its highest image at 9.37 eV when given up, which is no result either. The search was then repeated with PET-OMat as the potential. Halfway along, and roughly relaxed by the potential in the smaller cell, 2 hops whose saddles weren't reached lie at 0.17 eV and 0.51 eV. The search broke down there, so that is no result. Their bands had their highest images at 1.78 eV and 2.62 eV when given up, which is no result either. Every barrier, place, length and energy here, but the perfect crystal's, comes from structures that the learned potential relaxed and DFT didn't. Fixed settings of the search for hops, unless a run says otherwise: BFGS relaxes the defect's forms to 0.015 eV/Å or for 150 steps, whichever comes first. A band starts with 5 to 9 images between its ends, and has springs of 1 eV/Å² and the improved tangent. FIRE moves it to 0.3 eV/Å or for 25 steps, and then, with its top image climbing and looser limits for the others, to 0.04 eV/Å or for 80 steps. A band that passes a resting place is split there. A top image that hasn't settled is then moved on its own, by BFGS. A hop is given up if its ends relax to other places, if over 0.12 eV/Å is left on its top image, or if an atom jumps over 2.2 Å between images. In a larger cell BFGS relaxes each form and saddle to 0.01 eV/Å or for 110 steps, with a saddle kept from moving along its band. Any band still running 120 minutes into the search is stopped, and so is any relaxation at 180 minutes. Within one search, any second potential only recalculates the energies, with no atom moved, and its figures aren't given here.", "In hindsight, the atoms don't move in step in the hop whose moves are 2.36 and 0.81 Å, though they're said to move together. At the top of its path, at least one of them has under a third of the fastest one's pace, for the length of its move.", "The remaining notes are on the crystal's structure and ground state.", "The ground state's bands, in r²SCAN, touch or overlap only slightly, and that functional can close a real gap."]}, "run_times": {"this_calculation": ["The learned potential PET-MAD, relaxations and nudged elastic bands for an interstitial's hops (49 atoms, at least 12 paths, minima and saddles relaxed again with 289 atoms): 53 min on 16 vCPUs (Intel Xeon).", "The learned potential PET-OMat, relaxations and nudged elastic bands for an interstitial's hops (49 atoms, at least 5 paths, minima and saddles relaxed again with 289 atoms): 45 min on 16 vCPUs (Intel Xeon).", "Together these used 26 vCPU-hours."]}}